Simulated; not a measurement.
{"formula": "C8H24AsInSi2", "space_group": "P-1", "property": "refractive index and optical absorption", "method": {"name": "r²SCAN+rVV10 by independent particles, moved to HSE06's gap, without excitons, local fields, phonons or spin–orbit coupling", "program": "dft", "known_error": "In our tests on three crystals of molecules or rare-gas atoms the refractive index was 6 to 9% too high, partly because their relaxed cells are denser than the measured ones."}, "notes": ["The onsets rest on HSE06's gap, which is too narrow in such crystals, and leave out excitons, which lower a real edge and so take back much of that error, or reverse it. In our two tests, that gap lay 0.3 and 0.4 eV above the measured edge of absorption.", "The remaining notes are on the crystal's structure and ground state.", "In a crystal of molecules, the gap in r²SCAN+rVV10 was typically 35 to 45% narrower than by G₀W₀ in our tests."], "structure": {"cell": {"a": 9.16, "b": 9.203, "c": 9.591, "alpha": 78.12, "beta": 83.44, "gamma": 66.28}, "sites": [["In", "2i", 0.0507, 0.1658, 0.0694], ["Si", "2i", 0.192, 0.1189, 0.6454], ["Si", "2i", 0.252, 0.6816, 0.2535], ["C", "2i", 0.1214, 0.1545, 0.4607], ["C", "2i", 0.1296, 0.6136, 0.8698], ["C", "2i", 0.2289, 0.4842, 0.2917], ["C", "2i", 0.2566, 0.283, 0.6626], ["C", "2i", 0.3021, 0.122, 0.0773], ["C", "2i", 0.3195, 0.7163, 0.4162], ["C", "2i", 0.364, 0.9201, 0.6852], ["C", "2i", 0.4019, 0.6834, 0.1042], ["As", "2i", 0.0083, 0.8889, 0.1813], ["H", "2i", 0.0235, 0.2721, 0.4357], ["H", "2i", 0.0807, 0.0627, 0.4452], ["H", "2i", 0.1993, 0.6385, 0.7747], ["H", "2i", 0.0687, 0.541, 0.847], ["H", "2i", 0.1479, 0.4783, 0.3835], ["H", "2i", 0.1594, 0.4018, 0.6441], ["H", "2i", 0.1816, 0.4643, 0.2011], ["H", "2i", 0.2184, 0.1538, 0.3823], ["H", "2i", 0.2359, 0.7156, 0.5069], ["H", "2i", 0.2113, 0.5428, 0.9555], ["H", "2i", 0.3003, 0.2652, 0.7687], ["H", "2i", 0.3149, 0.2356, 0.0742], ["H", "2i", 0.3535, 0.0402, 0.1749], ["H", "2i", 0.3322, 0.8318, 0.3967], ["H", "2i", 0.3316, 0.8197, 0.6792], ["H", "2i", 0.3442, 0.3844, 0.3154], ["H", "2i", 0.3531, 0.2847, 0.5845], ["H", "2i", 0.3695, 0.0685, -0.0133], ["H", "2i", 0.3668, 0.667, 0.0054], ["H", "2i", 0.407, 0.9013, 0.7918], ["H", "2i", 0.4199, 0.7962, 0.0831], ["H", "2i", 0.4359, 0.6218, 0.4462], ["H", "2i", 0.4636, 0.9157, 0.6088], ["H", "2i", 0.4831, 0.4146, 0.8669]], "relaxed_in": "r²SCAN+rVV10", "starting_structure": "a calculated one from the Materials Project"}, "values": {"refractive_index_at_long_wavelengths": 1.75, "electronic_permittivity": 3.05, "refractive_index_at_589_nm": 1.79, "refractive_index_at_589_nm_by_polarisation": {"at 37° from b": 1.78, "at 46° from a": 1.78, "at 47° from c": 1.8}, "birefringence_at_long_wavelengths": 0.019, "birefringence_at_589_nm": 0.021, "abbe_number": 27, "onset_of_direct_absorption_at_1_per_μm_eV": 4.82, "onset_above_band_gap_eV": 0.06, "onset_of_direct_absorption_at_10_per_μm_eV": 5.28, "direct_absorption_at_589_nm_per_μm": 0, "efficiency_of_an_ideal_solar_cell_0.5_μm_thick_by_direct_absorption_percent": 0.0}, "ground_state": {"method": "r²SCAN+rVV10", "program": "dft", "energy_above_hull_meV_per_atom": 79, "magnetic_order": "none"}, "notes_on_the_results": {"notes": ["Every transition is moved up by 0.71 eV, which makes the least direct gap 4.78 eV, as in HSE06. That is also its band gap, to within 0.02 eV.", "The transition across r²SCAN+rVV10's least direct gap, at Γ, is allowed: its Kane energy 2|p|²/m is 1.46 eV, as a mean over polarisations.", "Some polarisation reaches 1 per μm at 4.78 eV, and at 5.20 eV all of them do, a spread of 0.41 eV. The first polarisation lies at 37° from b and the last at 46° from a, 84° apart.", "Up to 12 eV, the mean ε₂, smoothed by 0.1 eV, has peaks of 3.5 at 6.0 eV, 3.8 at 6.8 eV and 4.1 at 7.6 eV."]}, "run_times": {"this_property": ["HSE06 single point with band energies (72 atoms, 8 k-points, bands at 4 k-points): 25 s on 32 vCPUs (Intel Xeon).", "r²SCAN+rVV10 single point with independent-particle optics (72 atoms, 3×3×3 k-mesh, 267 bands, k·p interpolation between the k-points): 74 s on 16 vCPUs (Intel Xeon).", "r²SCAN+rVV10 single point with independent-particle optics (72 atoms, 3×3×3 k-mesh, 1 k-point for the optics, 109 empty bands): 42 s on 16 vCPUs (Intel Xeon).", "Together these used 44 vCPU-minutes."]}}